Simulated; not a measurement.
{"formula": "KTlPu2Cl8", "space_group": "P2/m", "property": "relaxed structure and formation energy", "method": {"name": "r²SCAN+rVV10", "program": "dft", "known_error": "On compounds of Pa to Cm in our tests, with or without rVV10, it missed over 50 measured formation enthalpies by 0.07 to 0.08 eV per atom and 147 volumes by 2.2% on average."}, "notes": ["A learned potential took the relaxation's first steps, and DFT finished it. No distortion of lower symmetry was looked for, except any that an order of spins or orbitals brings, so the crystal may be unstable against one.", "The hull is built from a list of measured and predicted phases of these elements, in the same method. Most of those were relaxed by a learned potential and then loosely by DFT, which in a few left the potential's cell as it was.", "In our tests the cohesive energies of Th to Cm missed by up to 1 eV per atom.", "Without spin–orbit coupling, which lowers free atoms of Tl, Pb, Bi and Po, the cohesive energy is too high.", "The density takes Pu's mass number as 244.", "A label such as Cl1 counts that element's sites, in the structure's order.", "The formation energy is relative to bcc K, hcp Tl, distorted δ-Pu (not its usual form, antiferromagnetic in r²SCAN+rVV10, unlike the real metal) and Cl₂ molecules.", "Our list of phases has no other structure of this formula, so none was compared.", "A partly filled 5f shell has several states in r²SCAN, and a calculation can end in one that is up to 0.1 eV per atom above the lowest, with another gap and another ranking of the magnetic orders.", "The moments on plutonium are the spins alone, without the orbital moment, which opposes the spin and is usually as large or larger. The real moments on plutonium, and their order, may be quite different, or they may vanish. With five 5f electrons plutonium's real moment is about 1 μB at most, and with six it is zero, so a larger spin here doesn't mean a larger real moment.", "Plutonium has no stable isotope, so this crystal is radioactive.", "r²SCAN+rVV10 can choose the wrong magnetic order, or give one to a crystal that really has none."], "caution": "Some of these results are doubtful; see the notes after them.", "structure": {"cell": {"a": 4.743, "b": 9.552, "c": 7.392, "beta": 90.94}, "sites": [["K", "1a", 0, 0, 0], ["Tl", "1b", 0, 0.5, 0], ["Pu", "2l", 0.5, 0.2489, 0.5], ["Cl", "2m", 0.4931, 0, 0.7193], ["Cl", "2n", 0.4923, 0.5, 0.715], ["Cl", "4o", 0.0021, 0.2477, 0.2814]], "relaxed_in": "r²SCAN+rVV10", "before_relaxation": {"source": "a calculated one from the Alexandria database", "space_group": "P2/m", "cell": {"a": 6.855, "b": 8.585, "c": 7.198, "beta": 92.28}, "sites": [["K", "1a", 0, 0, 0], ["Tl", "1b", 0, 0.5, 0], ["Pu", "2l", 0.5, 0.2493, 0.5], ["Cl", "2m", 0.2908, 0, 0.6377], ["Cl", "2n", 0.2909, 0.5, 0.6341], ["Cl", "4o", 0.268, 0.2469, 0.1948]]}}, "values": {"formation_energy_eV_per_atom": -2.242, "energy_above_hull_meV_per_atom": 50, "cohesive_energy_eV_per_atom": 4.01, "band_gap_eV": 0.8, "gap_is_direct": false, "least_direct_gap_eV": 0.89, "density_g_per_cm3": 5.03, "volume_Å3_per_atom": 27.91, "magnetic_order": "ferromagnetic", "kind_of_order_is_decided_in_this_method": false, "net_moment_μB_per_formula_unit": 10.0, "dimensions_of_bonding": 3, "is_polar": false, "nearest_neighbours_Å": {"Pu–Cl": 2.84, "K–Cl": 3.15, "Tl–Cl": 3.17}, "neighbours": {"K": "8 Cl at 3.15 Å [distorted KCl₈ cube]", "Tl": "8 Cl (4 at 3.17 and 4 at 3.18 Å) [distorted TlCl₈ cube]", "Pu": "8 Cl (2 at 2.84, 4 at 2.88 and 2 at 2.90 Å) [PuCl₈ cube]", "Cl1": "2 Pu at 2.88 Å and 2 K at 3.15 Å", "Cl2": "2 Pu at 2.88 Å (113° apart) and 2 Tl at 3.17 Å", "Cl3": "2 Pu at 2.84 and 2.90 Å, 1 K at 3.15 Å and 1 Tl at 3.18 Å"}, "lowest_mixture_of_other_formulas": [{"formula": "PuCl3", "space_group": "P6_3/m", "share_of_atoms": 0.333, "formation_energy_eV_per_atom": -2.514, "structure_is_from": "the Materials Project"}, {"formula": "K2PuCl5", "space_group": "Pnma", "share_of_atoms": 0.333, "formation_energy_eV_per_atom": -2.459, "structure_is_from": "the Materials Project"}, {"formula": "Tl2PuCl5", "space_group": "Pnma", "share_of_atoms": 0.333, "formation_energy_eV_per_atom": -1.904, "structure_is_from": "Alexandria"}], "energy_above_that_mixture_meV_per_atom": 50}, "notes_on_the_results": {"notes": ["Opposed spins lay about as low or lower in the rougher runs, and that order may not have been relaxed in the structure by which parallel spins then gained, so the kind of order isn't decided.", "The crystal's relaxation moved far from the starting structure.", "Through its 8 Cl, Tl shares edges with 2 Tl and 8 Pu. Through its 8 Cl, Pu shares edges with 4 Tl and 4 Pu. That count leaves out K.", "The band gap is indirect, from the zone-boundary point k = (0, 0, 0.5) to the zone-boundary point k = (0.5, 0, −0.5). Both edges of the gap belong to the majority spin. The least direct gap within one spin lies at the zone-boundary point k = (0, 0, 0.5). r²SCAN puts the filled 5f levels of plutonium too high and the empty ones too low, so the real gap may be much wider than r²SCAN's, as it was by 1.5 to 2 eV in our tests of three dioxides. The calculation leaves out spin–orbit coupling, which may narrow or close its gap. In our tests on 202 insulators with thallium, it took 0.15 eV off the gap in the median, and up to 1.0. Here k is in the reciprocal axes of the conventional cell.", "Its bands and formation energy have no values with spin–orbit coupling, since the further runs for that didn't find the crystal's gap again, even without the coupling. In r²SCAN+rVV10 their gaps are 0.68 eV with it and 0.65 eV without it, on their own k-mesh."]}, "run_times": {"relaxation_and_ground_state": ["The learned potential PET-OMat, first guess at the structure, which DFT may not use (12 atoms): 7 s on 4 vCPUs (AMD EPYC).", "r²SCAN+rVV10 single point, 6 runs (12 atoms, spin-polarised): from 55 s (36 k-points, light settings) to 93 s (24 k-points) on 4 vCPUs (Intel Xeon), summing to 7.2 min.", "r²SCAN+rVV10 single point, 33 runs (spin-polarised): from 18 s (24 atoms, 16 k-points, light settings) to 2.6 min (24 atoms, 36 k-points, light settings) on 16 vCPUs, summing to 28 min.", "r²SCAN+rVV10 relaxation, 15 runs (spin-polarised): from 75 s (12 atoms, 48 k-points, 2 steps) to 14 min (12 atoms, 24 k-points, 31 steps) on 16 vCPUs, summing to 70 min.", "r²SCAN+rVV10 single point with band energies, 3 runs (12 atoms, spin-polarised): from 23 s (40 k-points, bands at 18 k-points) to 2.8 min (108 k-points, bands at 128 k-points) on 16 vCPUs, summing to 5.2 min.", "r²SCAN+rVV10+SOC single point with band energies, 2 runs (12 atoms, 40 k-points): 5.9 min (bands at 18 k-points) and 9.3 min (with a search for the band edges over many further k-points) on 16 vCPUs (Intel Xeon).", "Together these used 32 vCPU-hours."]}}